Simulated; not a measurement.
{"formula": "YSc2Ga2", "space_group": "P4/mbm", "property": "electric field gradients and quadrupole couplings", "method": {"name": "r²SCAN", "program": "dft", "known_error": "In our tests on 74 crystals, none a known magnet or with a U, 83 quadrupole couplings lay typically 10% from the measured ones, but small ones can be far off, and in four salts with nearly degenerate d orbitals Fe's Mössbauer splittings were mostly 1.6 to 3 times too large."}, "notes": ["The gradients are for atoms at rest. Vzz is the tensor's principal value of largest size. A coupling is the size of eQVzz/h, for the isotope's tabulated quadrupole moment Q (Stone, IAEA, INDC(NDS)-0833, 2021).", "The gradients are those of the magnetic state, whose order, uneven filling of the orbitals or slight distortion can give a site a gradient or an asymmetry that the structure's symmetry forbids. Where it makes a site's atoms differ, the largest is given. An NQR line leaves out the hyperfine field of that order, which would split it."], "caution": "Some of these results are doubtful; see the notes after them.", "structure": {"cell": {"a": 8.143, "c": 3.32}, "sites": [["Y", "2a", 0, 0, 0], ["Sc", "4h", 0.141, 0.641, 0.5], ["Ga", "4g", 0.3374, 0.8374, 0]], "relaxed_in": "r²SCAN", "starting_structure": "a calculated one from the Alexandria database"}, "values": {"sites": {"Y": {"Vzz_1e21_V_per_m2": 14.9, "asymmetry": 0.0}, "Sc": {"Vzz_1e21_V_per_m2": -2.51, "asymmetry": 0.05, "isotope": "45Sc", "quadrupole_coupling_size_MHz": 13.3, "highest_NQR_line_MHz": 2.86}, "Ga": {"Vzz_1e21_V_per_m2": 8.91, "asymmetry": 0.55, "Vzz_axis": "along c", "isotope": "69Ga", "quadrupole_coupling_size_MHz": 36.8, "highest_NQR_line_MHz": 19.3}}}, "ground_state": {"method": "r²SCAN", "program": "dft", "energy_above_hull_meV_per_atom": 120, "magnetic_order": "ferromagnetic", "kind_of_order_is_decided_in_this_method": false}, "notes_on_the_results": {"notes": ["By Löwdin's projections, Ga's p orbital along the axis of Vzz holds 0.74 electrons, and the two across it 0.98 each on average. These counts move charge from anions to cations, so they compare only between sites with like neighbours, and to about 0.03 electron. In our tests such counts followed large changes of a gradient, but not always those of about 10%.", "At Y and Sc, a coarser mesh of k-points may change the gradient by up to a quarter, or by 0.04 × 10²¹ V/m² where it is small.", "The remaining notes are on the crystal's structure and ground state.", "The magnetic order is undecided, since the lowest states are too close to rank with confidence. DFT often gives a metal weak moments that the real one lacks, so this one's may not be real."]}, "run_times": {"this_property": ["r²SCAN single point with electric field gradients, 2 runs (10 atoms, spin-polarised): 37 s (832 k-points) and 51 s (1,666 k-points) on 16 vCPUs (AMD EPYC).", "r²SCAN single point (10 atoms, 400 k-points, spin-polarised): 25 s on 16 vCPUs (AMD EPYC).", "Together these used 30 vCPU-minutes."]}}